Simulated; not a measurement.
{"formula": "Mg2Au2Sb", "space_group": "P4/mbm", "property": "optical response and colour of a metal", "method": {"name": "r²SCAN", "program": "dft", "known_error": "In our tests on 21 metals, its reflectance near 633 nm missed the measured one by 4 percentage points in the median, but by 19 to 28 in copper, TiN and AuAl₂, and in an earlier test by 38 in VN."}, "notes": ["The spectrum is that of independent particles, without local fields or spin–orbit coupling. The free electrons' damping isn't calculated, but taken as 0.1 eV. The transitions between bands are smeared by 0.1 eV, and their lifetimes, which would smooth peaks and dips, are left out.", "A reflectance is a flat surface's at normal incidence, and the colour is that of its mirror reflection in daylight. They and ε are means over polarisations. The film is free-standing and has that mean ε, and the sunlight is AM1.5G. The sphere is far smaller than the wavelength, and a value for a range is a mean over photon energy.", "r²SCAN puts the filled d bands of Au too high, so any transitions from them begin too low, in a true metal by some tenths of an eV.", "The lowest plasmon is taken as the first energy at which ε₁ rises through zero with an ε₂ under 2, or under 5 if that zero is sharp. The strongest peak of energy loss can lie far higher. Over 8 eV ε₁ often grazes zero, so the plasmon can be many eV wide, and another zero could have counted. Its energy hasn't been tested against measurement."], "values": {"unscreened_plasma_energy_of_free_electrons_eV": 6.91, "least_unscreened_plasma_energy_over_polarisations_eV": 5.98, "polarisation_of_plasmon_and_onset": "along c", "lowest_plasmon_eV": 10.2, "interband_onset_eV": null, "reflectance_percent": {"450 nm": 75, "550 nm": 75, "633 nm": 76, "650 nm": 75}, "permittivity_at_633_nm": {"ε1": -16, "ε2": 30}, "interband_ε2": {"0.5 eV": 86, "0.75 eV": 67, "1 eV": 35, "1.25 eV": 24, "1.5 eV": 17, "2 eV": 28, "3 eV": 9.4, "5 eV": 4.5}, "plasmonic_quality_−ε1/ε2_at_633_nm": 0.53, "colour_CIELAB": {"L*": 90, "a*": 0, "b*": 0, "C*": 0}, "sunlight_absorbed_by_an_opaque_piece_percent": 23, "daylight_through_a_10_nm_film_percent": 15, "width_of_hyperbolic_range_eV": 0.0, "absorption_of_a_small_sphere_in_water_um2_per_um3": {"400 to 700 nm": 11, "700 to 1350 nm": 3.2}, "mean_interband_ε2_from_800_to_2500_nm": 42}, "structure": {"cell": {"a": 7.747, "c": 3.292}, "sites": [["Mg", "4g", 0.1602, 0.6602, 0], ["Au", "4h", 0.3667, 0.8667, 0.5], ["Sb", "2b", 0, 0, 0.5]], "relaxed_in": "r²SCAN", "starting_structure": "a calculated one from the Alexandria database"}, "ground_state": {"method": "r²SCAN", "program": "dft", "energy_above_hull_meV_per_atom": 111, "magnetic_order": "none"}, "notes_on_the_results": {"notes": ["The free electrons' plasma energy is 6.91 eV (6.0 across c and 8.5 along c). The plasmon is given for light polarised along c, where the crystal conducts best. That polarisation's ε₁ first rises through zero at 8.58 eV, but with an ε₂ of 2.1 that is too damped to count as a plasmon. With such a loss a zero counts only if its width is under a fifth of its energy, and this one's width is more than that energy. The lowest zero that is sharp, or has little loss, is the plasmon at 10.20 eV.", "Up to 8 eV, the mean ε₂ of the transitions between bands has local peaks of 32 at 1.9 eV and 5.0 at 4.6 eV. For light polarised along c, the ε₂ of the transitions between bands is already over 1 at 0.3 eV, the lowest energy that is looked at, so no onset is given. A clear window, in which it stays under 1 just above the plasmon, is looked for only where the plasmon lies under 5 eV.", "At 633 nm, by axis, ε is −13 + 41i across c and −22 + 8.2i along c. Depending on the polarisation, it reflects 70% across c and 87% along c, a contrast of 17 points.", "Between 0.5 and 5 eV, a small sphere of it in water absorbs with its most prominent peak at 3.91 eV, where its cross-section for each volume is 116 μm² per μm³ and ε is −3.4 + 1.6i for the polarisation that absorbs most. The sphere's plasmon needs ε₁ near −3.5 and a small ε₂.", "From 1.57 eV to 1.82 eV, ε₁ is negative for one polarisation and positive for another. But to count as hyperbolic it has to be larger in size than ε₂ in both, and no such range is 0.05 eV wide. Within that stretch it comes nearest at 1.68 eV, where ε is 5.7 + 30i across c and −32 + 12i along c."]}, "run_times": {"this_property": ["r²SCAN single point with independent-particle optics (10 atoms, 288 k-points, 144-point k-mesh for the optics, 134 bands, k·p interpolation between the k-points): 70 s on 4 vCPUs (AMD EPYC)."]}}